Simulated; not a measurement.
{"material": "A free film of tetragonal (P4₂/nmc) HfO2 with (100) faces, 16 layers of cations thick, at its crystal's own lattice, bare", "series": ["A free film of tetragonal (P4₂/nmc) HfO2 with (100) faces, at its crystal's own lattice, bare. What changes is the thickness.", "A free film of HfO2 with faces that come from the fluorite cube's {110}, 16 layers of cations thick, at its crystal's own lattice, bare. What changes is the phase and its face.", "A free film of a compound in the phase tetragonal (P4₂/nmc) with (100) faces, 16 layers of cations thick, at its crystal's own lattice, bare. What changes is the compound."], "method": "Plane-wave PAW DFT in VASP 6.6.1, with static nuclei and a 600 eV cutoff, on a neutral periodic film of Hf32O64 with 14 Å of vacuum and a dipole correction. It was cut from the crystal's r²SCAN+rVV10 structure (indexed on a cell of 3.565, 3.565 and 5.157 Å at 90.0°, 90.0° and 90.0°), with a face of 5.157 × 7.131 Å at 90.0°. Energies are on a 2×1 k-mesh that is shifted off Γ. Levels are on a 2×2 one with Γ, which can miss a band's edge, and so are HSE06's energies, as differences from r²SCAN+rVV10's. One-shot HSE06 is HSE06's energy and levels on r²SCAN+rVV10's orbitals, without self-consistency. There is no vibrational energy, substrate or electrode. The learned potential PET-MAD, with an electrostatic term of ours, relaxed 209 arrangements of a face on 1 cut between the layers of cations, with the inside held, and then 10 whole films. It also relaxed 6 starts made from the forms that like films take at another thickness or strain, in a smaller cell or in a like compound. With steps from PET-MAD, r²SCAN+rVV10 relaxed 1 structure. No larger cell was searched, and no other phase unless this film or a like one fell into it. Every atom was free, with no symmetry. The other functionals' values are single points on that structure and on its crystal's. By our own marks, a film keeps its phase if at most a twentieth of its middle layers' bonds break, as few are new, and as vectors they lie within 0.3 Å of the crystal's on average, and keep 40% of the differences between their lengths. A bond that moves by over 1.2 Å counts as broken.", "known_errors": ["r²SCAN+rVV10's bare surface energies, as means over Wulff shapes, against 17 measured on oxides, nearly all by calorimetry on powders: 28% off on average (our mark is 25%), and 7 are too large in size; the changes between them are 79% off (mark 50%), and 37 of 49 go the right way. This missed our marks. The measurements disagree too: monoclinic ZrO2 has 3.45 J/m² by its heat of solution (Radha et al., 2009), and 1.93 by that of adsorbing water (Drazin and Castro, 2015).", "r²SCAN+rVV10's shifts of the outer atoms, against 18 from diffraction on TiO2, Al2O3, MgO and ZnO: 64% off on average (our mark is 40%), and 12 are too large in size; 16 of 18 have the right sign. This missed our marks.", "The crystals' ionisation energies in HSE06, one-shot or self-consistent, against 9 from photoemission on oxides and GaN: 7% off on average (our mark is 10%), and 3 are too large in size; the changes between them are 71% off (mark 50%), and 24 of 27 go the right way. This missed our marks.", "A search with twice the effort, from another seed, found a lower form, by over 0.02 J/m², in 0 of 40 bare films that keep their phase. The largest gain was 0.00 J/m², or 0% of their mean surface energy.", "The records give the forms so found, but a film with no such start may have missed as much.", "In PBEsol, Quantum ESPRESSO's energies for each area differ from VASP's by 1.1% on average, in 82 of our bare films.", "On average over the 348 of our bare HfO2 films that had both, one-shot HSE06 differs from self-consistent HSE06 by 0.3% in the energy for each area, +0.05 eV (+0.6%) in the ionisation energy and +0.13 eV (+2.5%) in the gap.", "Another code, our DFT code, with its own PAW files, puts the polar, antipolar and tetragonal crystals' r²SCAN+rVV10 energies over the monoclinic's within 2.1 meV per cation of VASP's, and within 3.5%."], "thickness_at_the_crystal's_density_nm": 2.85, "r²SCAN+rVV10_phase": "Of the 128 bonds that its middle has as cut, it has broken 4, and it has made 0 new. As vectors they lie 0.10 Å from the crystal's, and have 107% of the differences between their lengths. The coordination there is 6.7. So it keeps its phase.", "energies": {"about": "The film's energy over that of its crystal, for the area of its two faces, so it's their mean.", "surface_energy_J_per_m2": {"r²SCAN+rVV10": 1.73, "r²SCAN": 1.435, "PBEsol": 1.322, "LDA": 1.587, "one-shot HSE06": 1.271, "spread_as_percent_of_the_main_value": 27}, "the_compound's_usual_phase": "monoclinic (P2₁/c)", "the_film's_energy_over_that_phase's_crystal_meV_per_cation": {"r²SCAN+rVV10": 375.9, "r²SCAN": 353.4, "PBEsol": 324.4, "LDA": 342.2, "one-shot HSE06": 337.8}, "its_own_crystal's_part_of_that_meV_per_cation": {"r²SCAN+rVV10": 127.8, "r²SCAN": 147.5, "PBEsol": 134.8, "LDA": 114.6, "one-shot HSE06": 155.5}}, "r²SCAN+rVV10_stress": {"about": "The film's stress beyond its crystal's, as the mean of its two faces. It's positive where a face would shrink, and x is along the cell's first axis.", "surface_stress_N_per_m": {"xx": -6.56, "yy": 10.48, "xy": -0.04}}, "levels_eV": {"the_top's_vacuum_over_the_bottom's": {"r²SCAN+rVV10": 0.0, "r²SCAN": 0.0, "PBEsol": 0.0, "LDA": 0.0}, "about_the_edges": "Against the vacuum beside each face. The film's own edges are its last filled and first empty levels, wherever in the film they lie. The crystal's edges are those of the bulk, placed by the mean potential at the middle layers' cations, so they leave out surface states and confinement.", "the_film's_own_edges": {"r²SCAN+rVV10": {"top": {"ionisation_energy": 5.87, "electron_affinity": 1.65}, "bottom": {"ionisation_energy": 5.86, "electron_affinity": 1.64}, "gap": 4.22}, "one-shot HSE06": {"top": {"ionisation_energy": 6.63, "electron_affinity": 1.26}, "bottom": {"ionisation_energy": 6.62, "electron_affinity": 1.26}, "gap": 5.37}}, "the_crystal's_edges": {"r²SCAN+rVV10": {"top": {"ionisation_energy": 6.2, "electron_affinity": 1.03}, "bottom": {"ionisation_energy": 6.2, "electron_affinity": 1.03}, "gap": 5.17}, "one-shot HSE06": {"top": {"ionisation_energy": 6.91, "electron_affinity": 0.57}, "bottom": {"ionisation_energy": 6.91, "electron_affinity": 0.56}, "gap": 6.34}}}, "r²SCAN+rVV10_structure": {"about": "Coordinations are Hoppe's effective ones, with their weighted bond lengths. An anion's charge is Bader's, with its hydrogens'. A face's anions are those down to 1.2 Å under its outer layer of cations.", "space_group_within_0.05_A": "Pm", "its_cut_leaves_two_like_faces": true, "the_crystal": {"coordination": 6.8, "bond_A": 2.143, "bader_charge_e": 2.67, "anions": ["8 O on 4 cations at 2.21 Å, -1.34 e"]}, "layers_of_cations_from_the_top": {"coordination": [5.7, 6.6, 6.2, 6.6, 6.3, 6.8, 6.7, 6.8, 6.7, 6.7, 6.8, 6.3, 6.6, 6.2, 6.6, 5.7], "bond_A": [2.101, 2.129, 2.103, 2.132, 2.118, 2.141, 2.138, 2.142, 2.142, 2.139, 2.142, 2.12, 2.133, 2.102, 2.129, 2.102], "bader_charge_e": [2.6, 2.63, 2.64, 2.67, 2.66, 2.68, 2.67, 2.68, 2.67, 2.67, 2.68, 2.66, 2.67, 2.64, 2.63, 2.6]}, "spacings_between_them_A": [1.186, 2.405, 1.418, 2.102, 1.594, 1.926, 1.68, 1.878, 1.684, 1.915, 1.606, 2.085, 1.427, 2.398, 1.189], "their_changes_from_the_crystal's_percent": [-33.4, 34.9, -20.5, 17.9, -10.6, 8.0, -5.8, 5.3, -5.5, 7.4, -9.9, 17.0, -20.0, 34.5, -33.3], "each_face's_anions_and_any_foreign_ones_inside": {"top": ["4 O on 3 cations at 2.14 Å, -1.31 e"], "bottom": ["4 O on 3 cations at 2.14 Å, -1.31 e"]}, "cell_A": [[5.157, 0.0, 0.0], [0.0, 7.131, 0.0], [0.0, 0.0, 41.2]], "fractional_positions": {"O": "0.4689 0.0011 0.8306; 0.4689 0.5011 0.8306; 0.9999 0.0011 0.8290; 0.9999 0.5011 0.8290; 0.5176 0.2511 0.7863; 0.5176 0.7511 0.7863; 0.0023 0.2510 0.7837; 0.0023 0.7510 0.7837; 0.8130 0.0011 0.7414; 0.8130 0.5011 0.7414; 0.3018 0.0010 0.7377; 0.3018 0.5010 0.7377; 0.8705 0.7509 0.6955; 0.8705 0.2509 0.6955; 0.3802 0.7509 0.6952; 0.3802 0.2509 0.6952; 0.7347 0.5010 0.6525; 0.7347 0.0010 0.6525; 0.2306 0.5009 0.6503; 0.2306 0.0009 0.6503; 0.8174 0.7509 0.6081; 0.8174 0.2509 0.6081; 0.3204 0.7509 0.6079; 0.3204 0.2509 0.6079; 0.7070 0.0010 0.5652; 0.7070 0.5010 0.5652; 0.2061 0.0009 0.5645; 0.2060 0.5009 0.5645; 0.2980 0.7510 0.5216; 0.2980 0.2510 0.5216; 0.7972 0.7509 0.5214; 0.7972 0.2509 0.5214; 0.6919 0.5011 0.4784; 0.6919 0.0011 0.4784; 0.1912 0.5010 0.4782; 0.1912 0.0010 0.4782; 0.2834 0.2511 0.4353; 0.2834 0.7511 0.4353; 0.7826 0.2511 0.4346; 0.7826 0.7511 0.4346; 0.1716 0.0011 0.3919; 0.1716 0.5011 0.3919; 0.6744 0.0012 0.3917; 0.6744 0.5012 0.3917; 0.2625 0.7511 0.3495; 0.2625 0.2511 0.3495; 0.7589 0.7513 0.3473; 0.7589 0.2513 0.3473; 0.1173 0.5012 0.3048; 0.1173 0.0012 0.3048; 0.6266 0.5014 0.3045; 0.6266 0.0014 0.3045; 0.1965 0.7513 0.2623; 0.1965 0.2513 0.2623; 0.6856 0.7514 0.2586; 0.6856 0.2514 0.2586; 0.4978 0.0014 0.2163; 0.4978 0.5014 0.2163; 0.9828 0.0014 0.2137; 0.9828 0.5014 0.2137; 0.4999 0.7515 0.1711; 0.4999 0.2515 0.1711; 0.0308 0.7514 0.1694; 0.0308 0.2514 0.1694", "Hf": "0.2485 0.2511 0.8215; 0.2485 0.7511 0.8215; 0.7362 0.5010 0.7927; 0.7362 0.0010 0.7927; 0.1055 0.7510 0.7343; 0.1055 0.2510 0.7343; 0.5868 0.0009 0.6999; 0.5868 0.5009 0.6999; 0.0368 0.2509 0.6489; 0.0368 0.7509 0.6489; 0.5228 0.5009 0.6102; 0.5228 0.0009 0.6102; 0.0074 0.7509 0.5635; 0.0074 0.2509 0.5635; 0.4993 0.0010 0.5227; 0.4993 0.5010 0.5227; 0.9902 0.2510 0.4771; 0.9902 0.7510 0.4771; 0.4826 0.5011 0.4362; 0.4826 0.0011 0.4362; 0.9694 0.7512 0.3897; 0.9694 0.2512 0.3897; 0.4563 0.0011 0.3508; 0.4563 0.5011 0.3508; 0.9107 0.7512 0.3002; 0.9107 0.2512 0.3002; 0.3924 0.5012 0.2655; 0.3924 0.0012 0.2655; 0.7637 0.7514 0.2073; 0.7637 0.2514 0.2073; 0.2513 0.0014 0.1785; 0.2513 0.5014 0.1785"}}, "run_times": ["a crystal's r²SCAN+rVV10 relaxation in VASP, with steps from PET-MAD (12 atoms): 264 s on 8 vCPUs (AMD EPYC).", "a search of the faces with the learned potential PET-MAD, 2 runs (96 atoms): 307 to 434 s each on 16 vCPUs (AMD EPYC, Intel Xeon).", "a film's r²SCAN+rVV10 relaxation in VASP, with steps from PET-MAD, 2 runs (96 atoms): 1,245 to 2,146 s each on 32 vCPUs (AMD EPYC).", "relaxations with the learned potential PET-MAD (96 atoms): 108 s on 8 vCPUs (AMD EPYC).", "a film's single points in VASP, in r²SCAN+rVV10, r²SCAN, PBEsol and the LDA, with Bader's charges by critic2 (96 atoms): 2,717 s on 32 vCPUs (Intel Xeon).", "a film's one-shot HSE06 single point in VASP, after one in r²SCAN+rVV10 (96 atoms): 1,608 s on 32 vCPUs (AMD EPYC).", "a crystal's single points in VASP, in r²SCAN+rVV10, r²SCAN, PBEsol and the LDA, with Bader's charges by critic2, 2 runs (12 atoms): 150 to 288 s each on 8 vCPUs (AMD EPYC).", "a crystal's one-shot HSE06 single point in VASP, after one in r²SCAN+rVV10, 3 runs (12 atoms): 135 to 212 s each on 8 vCPUs (AMD EPYC).", "a crystal's r²SCAN+rVV10 relaxation in VASP, with steps from PET-MAD (12 atoms): 473 s on 16 vCPUs (AMD EPYC).", "a crystal's single points in VASP, in r²SCAN+rVV10, r²SCAN, PBEsol and the LDA, with Bader's charges by critic2 (12 atoms): 176 s on 16 vCPUs (AMD EPYC)."]}